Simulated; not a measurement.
{"formula": "C13H8ClNO3", "space_group": "P-1", "property": "band gap", "method": {"name": "HSE06, without phonons or spin–orbit coupling, but for the values that name the coupling", "program": "dft", "known_error": ""}, "notes": ["HSE06's band edges were sought on its k-mesh, at points where the ground state's bands lie at or near their edges, and where its own levels pointed to a narrower gap. So a place that symmetry doesn't fix is usually taken from those bands, and is only rough.", "Coordinates of k are in the reciprocal axes of the conventional cell."], "structure": {"cell": {"a": 7.062, "b": 8.644, "c": 10.053, "alpha": 78.62, "beta": 84.11, "gamma": 63.49}, "sites": [["C", "2i", 0.2168, 0.2757, 0.466], ["C", "2i", 0.2017, 0.9895, 0.7488], ["C", "2i", 0.2296, 0.3532, 0.3322], ["C", "2i", 0.2074, 0.8412, 0.8352], ["C", "2i", 0.2369, 0.1053, 0.4901], ["C", "2i", 0.2296, 0.9853, 0.6101], ["C", "2i", 0.2598, 0.266, 0.2245], ["C", "2i", 0.2394, 0.6889, 0.7871], ["C", "2i", 0.2731, 0.0134, 0.3815], ["C", "2i", 0.2628, 0.8323, 0.5644], ["C", "2i", 0.281, 0.095, 0.2488], ["C", "2i", 0.2454, 0.5325, 0.886], ["C", "2i", 0.2685, 0.6835, 0.6484], ["H", "2i", 0.1335, 0.5746, 0.9697], ["H", "2i", 0.1789, 0.1038, 0.7894], ["H", "2i", 0.1915, 0.3468, 0.5487], ["H", "2i", 0.2084, 0.4464, 0.8383], ["H", "2i", 0.1885, 0.8416, 0.9436], ["H", "2i", 0.2689, 0.3272, 0.1211], ["H", "2i", 0.2967, 0.5674, 0.6084], ["H", "2i", 0.4037, 0.4532, 0.9283], ["O", "2i", 0.2679, 0.1021, 0.0206], ["O", "2i", 0.2906, 0.8491, 0.425], ["O", "2i", 0.3605, 0.8515, 0.1553], ["N", "2i", 0.3056, 0.0101, 0.1335], ["Cl", "2i", 0.2077, 0.565, 0.2979]], "relaxed_in": "r²SCAN+rVV10", "starting_structure": "a measured one from the Crystallography Open Database"}, "values": {"band_gap_eV": 2.87, "gap_type": "direct", "valence_top_at": "near k = (0.08, 0.25, −0.2)", "conduction_bottom_at": "near k = (0.08, 0.25, −0.2)", "least_direct_gap_eV": 2.87, "band_gap_with_spin_orbit_eV": 2.87}, "ground_state": {"method": "r²SCAN+rVV10", "program": "dft", "energy_above_hull_meV_per_atom": 390, "band_gap_eV": 2.15, "magnetic_order": "none"}, "notes_on_the_results": {"notes": ["The valence bands are as high at the zone-boundary point k = (0, 0.5, 0), to within 0.01 eV.", "Spin–orbit coupling doesn't change the gap in r²SCAN on this structure, and so is taken not to change HSE06's.", "The remaining notes are on the crystal's structure and ground state.", "Its volume ends 7% smaller than in the measured structure from which it began. The calculation leaves out thermal and zero-point expansion."]}, "run_times": {"this_property": ["HSE06 single point with band energies (52 atoms, 24 k-points, bands at 6 k-points): 52 s on 32 vCPUs (Intel Xeon).", "r²SCAN single point, 2 runs (52 atoms): 19 s (24 k-points) and 38 s (80 k-points) on 16 vCPUs (Intel Xeon).", "r²SCAN single point with band energies, 2 runs (52 atoms, 24 k-points): 39 s (bands at 93 k-points) and 57 s (bands at 56 k-points) on 16 vCPUs (Intel Xeon).", "r²SCAN+SOC single point with band energies (52 atoms, 24 k-points, with a search for the band edges over many further k-points): 62 s on 16 vCPUs (Intel Xeon).", "Together these used 85 vCPU-minutes.", "Of these, the runs added for a study of the band edges with spin–orbit coupling (methods run: r²SCAN, r²SCAN+SOC) used 57 vCPU-minutes.", "A calculation may also rest on runs that weren't added for it."]}}